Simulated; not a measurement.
{"formula": "Y2Mo2O7", "space_group": "I4_1/a", "property": "thermal expansion", "method": {"name": "the quasi-harmonic approximation to first order (Grüneisen's relation), by finite displacements in r²SCAN+U", "program": "The DFT code for the forces and stresses, with our own scripts for the phonons and their sums", "known_error": "In our test of r²SCAN on 31 insulators without moments, mostly simple and all bonded in three dimensions, the mean coefficient near 300 K was typically 9% from the measured one, and nine in ten were within 20%, while the seven whose axes were compared, all uniaxial, were typically 1 × 10⁻⁶/K off along an axis and 4 at worst, which a crystal that expands more may exceed."}, "notes": ["The phonons are frozen waves at one special wavevector, in a supercell of 44 atoms, with the crystal pulled and pushed by up to 0.8%.", "The modes and the stiffness are kept as at 0 K, so above 300 K a real crystal's coefficient usually rises further than these do.", "The full quasi-harmonic approximation, which lets the crystal soften as it swells, tends to overshoot in insulators. Here the full approximation takes each frequency as a straight line in the strain. In our test on seven cubic crystals, a fifth to a third of its rise over the first-order value came from that simplification.", "The listed modes are at the volume of 0 K, and their Grüneisen parameters are for pressure from all sides. A single mode's is less sure than a group's, above all at a low frequency.", "Left out are defects, melting and other changes of phase, and any anharmonicity beyond the modes' shift with strain.", "The spins are held in their order of 0 K at every temperature, so the change of volume as that order is lost, as in Invar, is left out too, as is their heat capacity.", "Heat's excitation of an ion's low-lying d or f levels isn't calculated, so where such levels are unequally filled the axes can be far off.", "A mean coefficient is over the directions, and at one temperature unless a range is named. The bulk moduli are Reuss's bound. Those at 0 and 300 K are the static lattice's at those temperatures' volumes, so they have only the softening that comes from swelling. The modes are grouped by frequency, and their Grüneisen parameters are weighted by heat capacity. Those, the thermal pressures and any compliances are at the volume of 0 K with zero-point motion, and the mean coefficient is the thermal pressure over three times the modulus there.", "Wavevectors q are in the reciprocal axes of the conventional cell.", "The remaining notes are on the crystal's structure and ground state.", "The gap in r²SCAN+U may be too narrow, but a U on Mo or W can also open a gap in a crystal that is really a metal.", "r²SCAN+U can choose the wrong magnetic order, or give one to a crystal that really has none.", "With a U, an order of the d orbitals can distort a crystal far more than it really does."], "structure": {"origin_choice": 2, "cell": {"a": 7.288, "c": 10.278}, "sites": [["Y", "8c", 0, 0, 0], ["Mo", "8d", 0, 0, 0.5], ["O", "4a", 0, 0.25, 0.125], ["O", "8e", 0, 0.25, 0.4129], ["O", "16f", 0.2102, 0.0337, 0.6334]], "relaxed_in": "r²SCAN+U (U = 2.7 eV on Mo)", "starting_structure": "a measured one from the Crystallography Open Database"}, "values": {"mean_linear_expansion_at_300_K_1e-6_per_K": 9.6, "expansion_by_axis_at_300_K_1e-6_per_K": {"a": 8.7, "b": 8.7, "c": 11.4}, "thermal_pressure_by_axis_at_300_K_MPa_per_K": {"a": 5.3, "b": 5.3, "c": 5.8}, "compliances_at_0_K_per_TPa": {"S11 + S12": 2.85, "S13": -1.12, "S33": 4.05}, "mean_linear_expansion_by_temperature_1e-6_per_K": {"100 K": 5.5, "200 K": 8.3, "300 K": 9.6, "400 K": 10.3, "500 K": 10.6, "700 K": 11.0, "1000 K": 11.2, "1300 K": 11.3}, "mean_linear_expansion_from_300_to_1000_K_1e-6_per_K": 10.8, "fully_quasi_harmonic_expansion_at_300_K_1e-6_per_K": 10.4, "mean_gruneisen_parameter_at_300_K": 2.11, "mean_frequency_by_third_of_the_modes_cm-1": {"lowest": 144, "middle": 316, "highest": 558}, "gruneisen_parameter_by_third_of_the_modes": {"lowest": 3.1, "middle": 1.5, "highest": 1.4}, "part_of_mean_expansion_by_third_of_the_modes_1e-6_per_K": {"lowest": 5.7, "middle": 2.3, "highest": 1.5}, "thermal_pressure_at_300_K_MPa_per_K": 5.5, "zero_point_swelling_percent_of_volume": 0.65, "volume_at_300_K_Å3_per_atom": 12.56, "density_at_300_K_g_per_cm3": 5.79, "static_bulk_modulus_GPa": 195, "bulk_modulus_at_0_K_GPa": 190, "bulk_modulus_at_300_K_GPa": 187, "heat_capacity_at_constant_pressure_at_300_K_J_per_K_mol_atoms": 19.9, "specific_heat_at_300_K_J_per_g_K": 0.455, "calculated_wavevectors": [{"at": "q = (1/2, 0, 1/2)", "modes_as_cm-1_and_gruneisen_parameter": [[64, 11.0], [74, 6.4], [75, 8.3], [83, 3.4], [95, 1.1], [102, 5.1], [118, 2.8], [123, 3.3], [126, 3.0], [140, 3.1], [144, 1.6], [154, 2.4], [157, 1.2], [161, 2.5], [172, 1.85], [172, 1.34], [178, 0.86], [188, 2.2], [200, 1.85], [206, 1.39], [216, 0.73], [220, 0.89], [228, 1.29], [234, 2.56], [234, 0.97], [244, 1.7], [258, 1.88], [272, 1.53], [281, 1.3], [289, 1.26], [297, 1.46], [301, 1.43], [311, 0.77], [318, 1.26], [324, 1.51], [326, 1.56], [337, 1.48], [355, 1.51], [366, 1.6], [374, 1.36], [387, 1.45], [395, 1.41], [401, 1.42], [411, 1.45], [416, 1.5], [427, 1.46], [428, 1.12], [433, 1.54], [444, 1.36], [447, 1.43], [501, 1.79], [503, 1.78], [534, 1.32], [546, 1.26], [553, 1.21], [572, 1.19], [575, 1.51], [594, 1.53], [602, 1.57], [604, 1.44], [605, 1.58], [613, 1.41], [673, 1.09], [737, 1.16], [738, 1.13], [739, 1.14]]}]}, "measured": ["Measured on Y2Mo2O7 (Fd-3m): volume 12.17 Å³/atom (diffraction)."], "ground_state": {"method": "r²SCAN+U", "program": "dft", "energy_above_hull_meV_per_atom": 0, "magnetic_order": "ferromagnetic"}, "notes_on_the_results": {"notes": ["As a check, another set that samples the zone more coarsely (one special wavevector, in a supercell of 44 atoms) gives a mean coefficient of 9.9 × 10⁻⁶/K and a mean Grüneisen parameter of 2.16, both at 300 K. Along an axis the two sets' coefficients differ by up to 0.4 × 10⁻⁶/K. Both sets were chosen from the lattice alone, since none of the learned potentials could guide the choice.", "In the coarser set of wavevectors, the Grüneisen parameters of the groups of modes differ by up to 0.18, and their mean frequencies by up to 1%.", "No mode at these wavevectors has a negative Grüneisen parameter.", "In DFT the crystal has no imaginary mode at the wavevectors that were calculated for these numbers, at the volume that it has at rest. But in the learned potential PET-OMat, which relaxes the structure in place of DFT, the crystal has modes that are very soft or change very steeply with strain. If it has a very soft mode after all, so few wavevectors miss what that adds.", "A separate calculation of its harmonic spectrum, by frozen waves, found no imaginary mode at its own wavevectors.", "The remaining notes are on the crystal's structure and ground state.", "The crystal's relaxation began in space group Fd-3m with 22 atoms in the primitive cell, and didn't keep that symmetry.", "The gap depends on the magnetic order: on the k-points of the final runs in r²SCAN+U, an order with opposed spins at +9.6 meV per Mo has a gap about 0.3 eV wider than the given order's."]}, "run_times": {"this_property": ["The learned potential PET-OMat, relaxation, and quasi-harmonic phonons in supercells (22-atom unit cell): 4.5 min on 4 vCPUs (AMD EPYC).", "r²SCAN+U single point, 222 runs (spin-polarised): from 17 s (22 atoms, 192 k-points) to 8.2 min (44 atoms, 108 k-points) on 16 vCPUs, summing to 12 h.", "Together these used 188 vCPU-hours."]}}